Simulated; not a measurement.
{"formula": "ZnNi3O7", "space_group": "R-3", "property": "lattice thermal conductivity", "of": {"temperature_K": 600}, "method": {"name": "the phonons' Boltzmann equation with three-phonon, four-phonon and isotope scattering, and wave-like tunnelling between branches, on forces from r²SCAN+U", "program": "The DFT code, phono3py 4.13 and FourPhonon 1.3, with our own scripts for the force constants", "known_error": "In our test of r²SCAN near 300 K on 44 crystals that are bonded in three dimensions, it lay typically 13% above single crystals' measured values and 50% above polycrystals', and one in ten was off by a factor of 2."}, "notes": ["The crystal is taken as perfectly ordered, and any mixing of its elements on one kind of site, as in a solid solution, would usually lower the conductivity, and greatly if their masses differ widely.", "The conductivity is a mean over directions, for the perfect lattice as it is at 0 K, whether or not that survives to this temperature.", "The force constants were fitted to the forces in 64 randomly displaced supercells, with Born charges found by perturbation theory with r²SCAN+U.", "The strongest bonds set the cubic forces' share, which says little of a loosely held atom.", "The carriers' medians are weighted by the heat that each mode carries, and that of the free path needn't be the product of the other two. These medians follow whichever modes still carry the heat, so more scattering can raise them.", "The carriers' speed along a direction is only its part that way, and the figures that name no direction are of the mean.", "Branches are counted from the lowest at each wavevector.", "The phonons' mesh has 225 wavevectors, and a listed mode's share of the heat is that of all its equivalent wavevectors together. The modes nearest Γ also stand for the longer waves that the mesh misses, so their shares, and those of the lowest frequencies, depend on the mesh.", "Tunnelling between branches is in the conductivity, and is left out of the shares of the heat and of the medians.", "The grains' walls are taken to scatter every phonon. The values by axis within one grain have the bulk crystal's tunnelling.", "An element's sites are numbered in the order in which the structure lists them.", "Wavevectors q are in the reciprocal axes of the conventional cell.", "The remaining notes are on the crystal's structure and ground state.", "In a compound of low-spin Fe, Co or Ni without moments, the gap in r²SCAN+U can be too wide as well as too narrow."], "values": {"conductivity_W_per_m_K": 13, "conductivity_by_axis_W_per_m_K": {"a": 18, "b": 18, "c": 4.1}, "isotopically_pure_conductivity_W_per_m_K": 14, "conductivity_in_100_nm_grains_W_per_m_K": 8.2, "conductivity_by_axis_within_one_100_nm_grain_W_per_m_K": {"a": 11, "b": 11, "c": 2.1}, "frequency_below_which_heat_is_carried_in_100_nm_grains_cm-1": {"50%": 85, "90%": 275}, "percent_of_heat_by_the_lowest_three_branches_in_100_nm_grains": 70, "lattice_thermal_diffusivity_mm2_per_s": 3.6, "isochoric_heat_capacity_MJ_per_m3_K": 3.71, "heat_carriers": {"median_free_path_nm": 58, "median_speed_km_per_s": 4.0, "median_lifetime_ps": 14, "percent_of_heat_capacity_that_carries_half_the_heat": 0.76}, "heat_carriers_along_the_best_direction": {"median_speed_km_per_s": 3.5, "median_lifetime_ps": 14, "percent_of_heat_capacity_that_carries_half_the_heat": 0.46}, "heat_carriers_along_the_worst_direction": {"median_speed_km_per_s": 3.0, "median_lifetime_ps": 29, "percent_of_heat_capacity_that_carries_half_the_heat": 0.13}, "frequency_below_which_heat_is_carried_cm-1": {"50%": 83, "90%": 226}, "percent_of_heat_by_frequency_cm-1": {"0 to 50": 19, "50 to 100": 59, "100 to 150": 9, "150 to 200": 2, "200 to 250": 3, "250 to 300": 3, "300 to 350": 3, "over 350": 3}, "percent_of_heat_by_branch": {"1": 27, "2": 30, "3": 23, "4": 2, "5": 3, "6": 1, "7 to 66": 13}, "modes_that_carry_the_most_heat": [{"branch": 3, "at": "q = (1/5, 0, 0)", "equivalent_wavevectors": 6, "frequency_cm-1": 82, "speed_km_per_s": 7.2, "lifetime_ps": 17, "percent_of_heat": 6.7}, {"branch": 2, "at": "q = (1/5, 0, 0)", "equivalent_wavevectors": 6, "frequency_cm-1": 49, "speed_km_per_s": 4.7, "lifetime_ps": 38, "percent_of_heat": 6.4}, {"branch": 3, "at": "q = (0, 1/5, 1/3)", "equivalent_wavevectors": 6, "frequency_cm-1": 84, "speed_km_per_s": 7.0, "lifetime_ps": 15, "percent_of_heat": 4.6}, {"branch": 3, "at": "q = (1/5, 0, 1/3)", "equivalent_wavevectors": 6, "frequency_cm-1": 84, "speed_km_per_s": 7.0, "lifetime_ps": 14, "percent_of_heat": 4.5}, {"branch": 1, "at": "q = (1/5, 0, 0)", "equivalent_wavevectors": 6, "frequency_cm-1": 22, "speed_km_per_s": 2.7, "lifetime_ps": 69, "percent_of_heat": 3.8}, {"branch": 2, "at": "q = (0, 1/5, 1/3)", "equivalent_wavevectors": 6, "frequency_cm-1": 51, "speed_km_per_s": 4.5, "lifetime_ps": 29, "percent_of_heat": 3.7}, {"branch": 2, "at": "q = (1/5, 0, 1/3)", "equivalent_wavevectors": 6, "frequency_cm-1": 51, "speed_km_per_s": 4.5, "lifetime_ps": 28, "percent_of_heat": 3.6}, {"branch": 1, "at": "q = (1/5, 0, 2/3)", "equivalent_wavevectors": 6, "frequency_cm-1": 55, "speed_km_per_s": 4.2, "lifetime_ps": 23, "percent_of_heat": 2.1}], "heat_capacity_weighted_anharmonic_linewidth_percent_of_frequency": 1.2, "cubic_forces_at_classical_thermal_displacements_percent_of_harmonic": 18, "four_phonon_percent_of_heat_carrying_phonons_scattering": 10, "tunnelling_percent_of_conductivity": 5}, "structure": {"cell": {"a": 7.372, "c": 14.058}, "sites": [["Zn", "6c", 0, 0, 0.1249], ["Ni", "18f", 0.0474, 0.2403, 0.6663], ["O", "6c", 0, 0, 0.2645], ["O", "18f", 0.0453, 0.2378, 0.4007], ["O", "18f", 0.0533, 0.2643, 0.927]], "relaxed_in": "r²SCAN+U (U = 2.4 eV on Ni)", "starting_structure": "a guess, made by putting other elements into another crystal's structure, and relaxing or resizing it with learned potentials"}, "ground_state": {"method": "r²SCAN+U", "program": "dft", "energy_above_hull_meV_per_atom": 118, "magnetic_order": "none"}, "notes_on_the_results": {"notes": ["The conductivity would be 11% higher without four-phonon scattering, and unchanged in the relaxation-time approximation.", "Our own correction for the longest sound waves, which phono3py's mesh samples poorly, gives 16% of the conductivity.", "Tunnelling isn't calculated again for the mean values without four-phonon scattering, with one isotope of each element and in grains, but is held at 0.71 W/(m K).", "By the fitted force constants, the lowest optical mode at Γ is 142 cm⁻¹, moving the atoms mostly perpendicular to c, with 78% of its kinetic energy on Zn and 14% on O (11% on O3); and the lowest mode of the waves that double the cell, at q = (0, 0, 3/2), is 36 cm⁻¹, moving the atoms mostly perpendicular to c, with 49% of its kinetic energy on Ni, 31% on O (14% on O2 and 13% on O3) and 20% on Zn. Under 40 cm⁻¹ the fit can be off by tens of cm⁻¹, and can hide a weak instability.", "A separate calculation of its harmonic spectrum, by frozen waves, found no imaginary mode at its own wavevectors."]}, "run_times": {"this_property": ["Drawing of randomly displaced supercells: 2 s on 4 vCPUs (Intel Xeon).", "r²SCAN+U single point, 68 runs: from 14 s (66 atoms, 12 k-points) to 65 s (110 atoms, 9 k-points) on 16 vCPUs (AMD EPYC), summing to 34 min.", "r²SCAN+U DFPT permittivity and Born charges with their ground state (22 atoms, 5×5×5 k-mesh, 6×6×6 k-mesh for the field's response in a reduced basis): 4.8 min on 16 vCPUs (AMD EPYC).", "phono3py and FourPhonon, phonon Boltzmann transport with three-phonon scattering and randomly sampled four-phonon processes, after a fit of force constants to given forces (22 atoms, 225 three-phonon q-points): 3.8 min on 16 vCPUs (AMD EPYC).", "Together these used 11 vCPU-hours."]}}